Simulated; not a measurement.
{"formula": "Mo2TeS3", "space_group": "P3m1", "property": "band gap's change with temperature", "method": {"name": "the non-adiabatic theory of Allen, Heine and Cardona, with r²SCAN's electrons and harmonic phonons from displaced atoms in a supercell", "program": "VASP 6.6.1, with our DFT code for the Born charges, the electronic permittivity and the expansion's effect on the gap; UPET 0.3.1 for the learned potentials; phonopy 4.13.0 to test the phonons; and our own scripts for the force constants, the longest polar waves, Fröhlich's estimate and the expansion", "known_error": "In our tests on tetrahedral group IV, III–V and II–VI semiconductors, 12 slopes near 300 K were typically 12% off measurement, mostly too gentle, and 15 zero-point shifts 40% off (most against the values in Miglio et al., arXiv:2011.12765), mostly too large in size, but other crystals may err far more: in LiH the method missed nearly all of the gap's measured fall from 0 to 300 K."}, "notes": ["Each shift, and each change of the cell, is from the static crystal, whose atoms are at rest. A band edge's shift is positive upward in energy. The edges' wave vectors are the ground state's, and a real or warm crystal may order its valleys otherwise. Excitons, spin–orbit coupling and the phonons' anharmonicity are left out.", "The thermal expansion is by the quasi-harmonic approximation to first order, in the learned potential PET-OMAD, on a structure that the potential relaxed and DFT didn't. Its strains are put on the cell that is given, and DFT gives their effect on the gap.", "That expansion may be far off, as the learned potential that gives it has no dispersion, which layers, chains and molecules need.", "The phonons were calculated in one supercell, of 96 atoms and with one wave vector for its electrons, and interpolated to a mesh of 24×24×6, with a correction for longer polar waves.", "With Te, spin–orbit coupling can change an edge and its shift.", "The vibrations are calculated without rVV10, in the cell that was relaxed with it.", "In our tests on layered HfS₂ and MoSe₂, the gap's fall from 0 to 300 K at a fixed lattice was a fifth and a half of the measured one (PMC9502516 and PMC8978178), and the expansion made both misses larger.", "Fröhlich's binding, αħω, is what the field of the polar phonons alone would give a carrier at its band edge, and is only for comparison. Its mass is the square of the mean of √m over directions and over the edge's bands, a polar phonon's energy from the edge."], "caution": "Some of these results are doubtful; see the notes after them.", "structure": {"cell": {"a": 3.259, "c": 12.854}, "sites": [["Mo", "1a", 0, 0, 0], ["Mo", "1b", "1/3", "2/3", 0.4737], ["Te", "1a", 0, 0, 0.624], ["S", "1a", 0, 0, 0.3572], ["S", "1b", "1/3", "2/3", 0.1192], ["S", "1b", "1/3", "2/3", 0.8811]], "relaxed_in": "r²SCAN+rVV10", "starting_structure": "a calculated one from the Materials Project"}, "values": {"slope_at_300_K_meV_per_K": null, "zero_point_shift_meV": null, "shift_at_300_K_meV": null, "change_from_0_to_300_K_meV": null, "band_gap_at_300_K_in_r²SCAN+rVV10_eV": null, "by_vibrations_at_a_fixed_lattice": {"slope_at_300_K_meV_per_K": -0.15, "zero_point_shift_meV": -32, "shift_at_300_K_meV": -61}, "valence_edge_at_a_fixed_lattice": {"at": "Γ", "slope_at_300_K_meV_per_K": 0.01, "zero_point_shift_meV": 8, "shift_at_300_K_meV": 10}, "conduction_edge_at_a_fixed_lattice": {"at": "K", "slope_at_300_K_meV_per_K": -0.13, "zero_point_shift_meV": -25, "shift_at_300_K_meV": -51}, "frohlich_coupling": {"hole": 0.072, "electron": 0.06}, "frohlich_binding_meV": {"hole": 2, "electron": 2}, "frohlich_mass_m_e": {"hole": 1.2, "electron": 0.85}, "mean_electronic_permittivity": 13.5, "mean_static_permittivity": 14.1, "mean_polar_phonon_meV": 26, "mean_phonon_meV": 32, "rms_displacement_along_one_axis_pm": {"S": {"0 K": 4.5, "300 K": 7.7}, "Mo": {"0 K": 3.2, "300 K": 6.7}, "Te": {"0 K": 3.3, "300 K": 7.4}}}, "ground_state": {"method": "r²SCAN+rVV10", "program": "our DFT code", "energy_above_hull_meV_per_atom": 55, "band_gap_eV": 0.27, "band_gap_with_spin_orbit_eV": 0.26, "magnetic_order": "none"}, "notes_on_the_results": {"notes": ["The expansion changes the volume by +0.39% at 0 K and +0.92% at 300 K, by which temperature it has changed a by +0.25% and c by +0.42%.", "That would move the gap by −18 meV at 0 K and −27 meV at 300 K, with a slope of −0.064 meV/K.", "With that expansion the gap's shifts at 0 and 300 K would be −50 and −87 meV, with a slope of −0.213 meV/K. Those totals are too unsure to be among the values, and the shifts at a fixed lattice aren't those of a real crystal.", "Halving that mesh moves the shifts at 0 and 300 K by 2 and 2 meV, and the slope by 0.02 meV/K.", "The gap is narrower than any on which the supercell's one wave vector has been tested, so that may screen the vibrations wrongly.", "In a first supercell, of 54 atoms, a phonon branch came out imaginary or nearly so between the calculated wave vectors, so the run was repeated in one of 96 atoms, whose result this is.", "In the first supercell the gap's shifts at a fixed lattice, at 0 and 300 K, were −32 and −61 meV, with a slope of −0.149 meV/K, and may be far off.", "In VASP's runs for the vibrations, the gap between the wave vectors of the ground state's edges is 0.28 eV before any shift.", "The modes that slide and bend the layers are therefore rough, and so is the slope, which they feed.", "The remaining notes are on the crystal's structure and ground state.", "Learned potentials relaxed some other structures of this formula and put them higher, and DFT didn't calculate them, so one may still be lower.", "In r²SCAN+rVV10, a gap as narrow as this crystal's is often half the real one, or less."]}, "run_times": {"this_property": ["Our DFT code, r²SCAN single point (6 atoms, 225 k-points): 9 s on 4 vCPUs (Intel Xeon).", "Our DFT code, r²SCAN DFPT permittivity and Born charges with their ground state (6 atoms, 225 k-points, further k-points of its own for the field's response): 17 s on 16 vCPUs (Intel Xeon).", "The learned potential PET-OMAD, relaxation, and quasi-harmonic phonons in supercells (6-atom unit cell): 97 s on 4 vCPUs (AMD EPYC).", "Our DFT code, r²SCAN+rVV10 single point, 4 runs (6 atoms, 432 k-points): 13 to 14 s each on 4 vCPUs (Intel Xeon), summing to 55 s.", "Our DFT code, r²SCAN+rVV10 single point with band energies, 4 runs (6 atoms, 225 k-points): from 24 s (bands at 123 k-points) to 29 s (bands at 156 k-points) on 4 vCPUs (Intel Xeon), summing to 1.7 min."]}}